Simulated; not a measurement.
{"formula": "Tc", "space_group": "P6_3/mmc", "property": "sound speeds, the Debye temperature, and rough estimates of the thermal conductivity", "method": {"name": "Christoffel's equation for sound, starting from the crystal as relaxed in r²SCAN+rVV10", "program": "dft", "run_in": "r²SCAN+rVV10", "by_quantity": ["Debye temperature, longitudinal speed of sound, transverse speed of sound: r²SCAN+rVV10, from the elastic constants"], "in_general": "The elastic constants, from strained cells in the ground state's own method, give the speeds and the Debye temperature. Cahill's model gives the conductivity of a glass, and Slack's formula a rough one for the crystal, with no scattering calculated and the anharmonicity guessed from Poisson's ratio. In our test on 51 measured crystals, with r²SCAN's elastic constants, Slack's was typically off by a factor of 2.6, either way. The ground state's own program gives the stresses. Our own scripts fit the elastic constants to them, and apply the published formulas."}, "values": {"longitudinal_sound_speed_of_a_polycrystal_in_km/s": 6.64, "shear_sound_speed_of_a_polycrystal_in_km/s": 3.43, "Debye_mean_of_the_sound_speeds_in_km/s": 3.83, "highest_sound_speed_in_any_direction_in_km/s": 7.15, "lowest_sound_speed_in_any_direction_in_km/s": 3.21, "acoustic_impedance_of_a_polycrystal_in_MRayl": 76.5, "Debye_temperature_from_the_elastic_constants_in_K": 472, "least_lattice_thermal_conductivity_at_300_K_by_Cahill's_model_in_W/(m_K)": 1.08, "lattice_thermal_conductivity_at_300_K_by_Slack's_formula_in_W/(m_K)": null}, "structure": {"cell": {"a": 2.73, "c": 4.371}, "sites": [["Tc", "2c", "1/3", "2/3", 0.25]], "relaxed_in": "r²SCAN+rVV10", "starting_structure": "a measured one from the Crystallography Open Database"}, "notes_on_the_results": {"notes": ["Sound, from the elastic constants by the DFT code's r²SCAN+rVV10: in a polycrystal 6.64 km/s lengthwise and 3.43 in shear, from a bulk modulus of 327 GPa, a shear modulus of 136 GPa and a density of 11.53 g/cm³. Its acoustic impedance is 76.5 MRayl.", "The three waves' speeds in km/s are 6.72, 3.35 and 3.21 along a; 7.15, 3.21 and 3.21 along c. Over all directions they range from 3.21 to 7.15.", "Debye temperature: 472 K, from a mean speed of 3.83 km/s, which is over the single crystal's directions and weights the slowest waves most.", "Cahill's model gives 1.08 W/(m K) at 300 K for the conductivity that its lattice would have as a glass, which is roughly the least that it could have.", "In r²SCAN+rVV10 it is a metal, whose electrons carry and scatter heat, so Slack's estimate is left out."]}, "run_times": {"this_calculation": ["r²SCAN+rVV10 relaxation in a fixed cell for the elastic constants, 4 runs (2 atoms, 17,100 k-points): from 5 s (1 step) to 2.9 min (8 steps) on 16 vCPUs, summing to 5.0 min."]}}